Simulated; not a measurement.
{"material": "VP₄ on SiGe(001)", "family": "metallic compounds on silicon and germanium", "design": {"semiconductor": "SiGe", "face": "(001)", "contact": "VP4"}, "name": "VP₄ on SiGe(001)", "semiconductor": "SiGe", "semiconductor_face": "(001)", "contact": "VP4", "contact_structure": "relaxed from COD 1536132", "contact_space_group": "C2/c", "spin": "none, so any magnetic order is left out", "terminating_element": null, "segregated_element": null, "method": "Periodic cells of alternating semiconductor and contact, each with two interfaces and its own orientation of the contact, which takes the strain. The learned potential PET-MAD chose each cell's endings and arrangement. Our DFT code then relaxed all but the semiconductor's middle in r²SCAN (PAW, 480 eV). A barrier joins r²SCAN's Fermi level to the bulk's HSE06 band edges through the electrostatic potential in that middle, with spin–orbit coupling in the valence edge. It and the interface energy are means of the cell's two interfaces. The interface energy is against the bulk semiconductor and the strained contact, whose strain energy is the learned potential's, at the chemical potentials given, which are in the middle of any range that is left free, and against the pure element for any added atoms. That with no reservoir has each cell at the potentials that favour it least, of those that the two crystals allow. A relaxation has settled once its forces are under 0.12 eV/Å and the next step promises under 0.03 eV, or once they are under 0.35 eV/Å and two steps have gained under 0.03 eV.", "check_against_measurements": {"summary": "This method failed its comparison with measurements on such contacts. Against published barriers of 12 compound contacts on Si and Ge, half of them sputtered nitrides and most with one reading, it was 0.30 eV off (root mean square). The difference between two contacts was 0.36 eV off, which is worse than the 0.26 eV of predicting none, and had the right sign in only 7 of 18 pairs that differ by 0.2 eV or more. Three of the nitrides, including the worst miss, had an amorphous layer at the interface, which the calculation lacks, but it fails without them too. SiGe and interface energies are unchecked. So these values are this method's, and aren't known to be a real contact's.", "properties": {}}, "notes": ["every interface is clean and at 0 K; the search lets the outer 3 to 4 Å of each crystal mix, which for a reactive metal can take up most or all of the contact, as that may be only 11 Å thick", "the search is short and can miss the lowest arrangement, and the barriers have no image lowering or band bending", "the k-mesh is shifted to leave out the zone's centre, so states at a band's very edge aren't sampled; a negative barrier means that the Fermi level lies in the band, and its size is rough", "VASP supplied the band edges' small steps from the k-mesh to the true extrema, and the spin–orbit shift", "SiGe is an ordered crystal, which stands for the alloy with equal parts"], "electron_barrier_eV": 0.81, "hole_barrier_eV": 0.23, "hse06_band_gap_eV": 1.03, "interface_energy_J_per_m2": 1.01, "interface_energy_with_no_reservoir_J_per_m2": 1.01, "values_are": "means over the cells", "cells_without_a_result": 0, "barrier_standard_error_eV": 0.1, "barrier_standard_error_is": "from the 0.14 eV by which such a contact's cells usually scatter", "chemical_potentials_against_the_elements_eV": {"Si": 0.01, "Ge": 0.01, "V": -1.04, "P": -0.25}, "cells": [{"contact_face": "(20-1)", "contact_strains_percent": [1.2, 0.7], "area_angstrom2": 61.5, "formula": "Ge36P36Si40V9", "electron_barrier_eV": 0.72, "hole_barrier_eV": 0.31, "interface_energy_J_per_m2": 1.09, "k_mesh": [4, 4, 1], "largest_force_eV_per_angstrom": 0.051, "relaxation_settled": true, "thickest_mixed_layer_angstrom": 0.0, "contact_atoms": 45, "contact_atoms_over_3.6_angstrom_from_the_semiconductors": 31, "structure_from_the_learned_potential": {"lattice_angstrom": [[7.841, 0.0, 0.0], [0.0, 7.841, 0.0], [-0.905, 0.887, 38.574]], "species": ["P", "P", "V", "P", "P", "P", "P", "V", "P", "P", "P", "P", "V", "P", "P", "Si", "Si", "Si", "Si", "Ge", "Ge", "Ge", "Ge", "Si", "Si", "Si", "Si", "Ge", "Ge", "Ge", "Ge", "Si", "Si", "Si", "Si", "Ge", "Ge", "Ge", "Ge", "Si", "Si", "Si", "Si", "Ge", "Ge", "Ge", "Ge", "Si", "Si", "Si", "Si", "Ge", "Ge", "Ge", "Ge", "Si", "Si", "Si", "Si", "Ge", "Ge", "Ge", "Ge", "Si", "Si", "Si", "Si", "Ge", "Ge", "Ge", "Ge", "Si", "Si", "Si", "Si", "Ge", "Ge", "Ge", "Ge", "Si", "Si", "Si", "Si", "Ge", "Ge", "Ge", "Ge", "Si", "Si", "Si", "Si", "P", "P", "V", "P", "P", "P", "P", "V", "P", "P", "P", "P", "V", "P", "P", "P", "P", "V", "P", "P", "P", "P", "V", "P", "P", "P", "P", "V", "P", "P"], "cartesian_positions_angstrom": [[0.218, 4.276, -16.312], [2.669, 6.808, -16.236], [2.155, 2.8, -15.946], [6.104, 3.238, -15.69], [3.665, 0.93, -15.647], [7.611, 7.556, -15.231], [5.057, 5.072, -14.895], [1.189, 5.725, -14.751], [0.836, 1.531, -14.418], [3.068, 4.244, -14.184], [4.802, 0.334, -13.842], [6.774, 2.573, -13.695], [6.386, 6.557, -13.627], [7.613, 4.56, -13.252], [1.528, 7.606, -13.057], [3.567, 0.077, -11.994], [3.13, 3.967, -11.86], [7.588, 7.651, -11.685], [0.778, 3.93, -11.394], [3.877, 5.922, -10.587], [3.811, 2.008, -10.557], [7.836, 1.872, -10.405], [0.139, 5.868, -10.163], [5.808, 1.991, -9.143], [5.842, 5.841, -9.101], [1.953, 1.918, -9.001], [2.108, 5.945, -8.897], [5.853, 7.847, -7.722], [5.828, 3.907, -7.666], [1.976, 3.908, -7.622], [2.012, 0.035, -7.534], [3.911, 3.909, -6.228], [3.973, 0.011, -6.217], [-0.019, 3.922, -6.269], [-0.027, 0.003, -6.266], [3.921, 5.881, -4.852], [3.921, 1.96, -4.852], [0.0, 5.881, -4.852], [0.0, 1.96, -4.852], [5.881, 1.96, -3.465], [5.881, 5.881, -3.465], [1.96, 1.96, -3.465], [1.96, 5.881, -3.465], [5.881, 3.921, -2.079], [5.881, 0.0, -2.079], [1.96, 3.921, -2.079], [1.96, 0.0, -2.079], [0.0, 0.0, -0.693], [0.0, 3.921, -0.693], [3.921, 0.0, -0.693], [3.921, 3.921, -0.693], [0.0, 1.96, 0.693], [0.0, 5.881, 0.693], [3.921, 1.96, 0.693], [3.921, 5.881, 0.693], [1.96, 5.881, 2.079], [1.96, 1.96, 2.079], [5.881, 5.881, 2.079], [5.881, 1.96, 2.079], [1.96, 0.0, 3.465], [1.96, 3.921, 3.465], [5.881, 0.0, 3.465], [5.881, 3.921, 3.465], [3.921, 3.921, 4.852], [3.921, 0.0, 4.852], [7.841, 3.921, 4.852], [7.841, 0.0, 4.852], [3.913, 5.887, 6.235], [3.924, 1.946, 6.264], [7.841, 5.892, 6.212], [7.846, 1.947, 6.263], [5.892, 5.932, 7.592], [1.938, 5.871, 7.607], [5.886, 1.922, 7.671], [1.963, 1.93, 7.675], [5.912, 3.973, 8.917], [1.942, 3.936, 9.008], [1.943, 7.773, 9.064], [5.886, 7.797, 9.117], [3.977, 4.063, 10.281], [7.791, 3.909, 10.388], [3.878, 7.787, 10.494], [0.027, 7.758, 10.539], [3.908, 2.09, 11.545], [7.75, 1.95, 11.792], [0.04, 5.76, 11.95], [3.951, 5.821, 11.979], [1.969, 2.728, 12.782], [5.685, 1.696, 13.074], [1.998, 5.078, 13.25], [5.947, 5.516, 13.383], [5.633, 3.478, 14.445], [2.589, 1.716, 14.642], [4.588, 0.491, 15.018], [0.6, 0.887, 15.082], [6.202, 6.747, 15.233], [2.274, 5.017, 15.571], [7.398, 2.788, 15.808], [3.754, 3.139, 16.14], [3.096, 7.008, 16.283], [5.585, 1.718, 16.622], [6.8, 5.616, 17.039], [1.265, 0.217, 17.075], [0.828, 4.108, 17.334], [4.836, 4.62, 17.626], [2.306, 2.17, 17.703], [6.379, 0.982, 18.489], [3.782, 6.428, 18.351], [7.808, 6.915, 18.713], [7.338, 2.987, 18.97], [1.864, 5.428, 18.989], [3.029, 1.446, 19.659], [5.445, 3.968, 19.668], [4.934, 7.79, 19.981], [1.109, 0.464, 20.296], [6.434, 5.886, 20.305], [2.572, 4.722, 20.973], [0.126, 2.357, 20.993], [4.055, 2.826, 21.25], [3.571, 6.643, 21.611], [5.966, 1.394, 21.475]]}, "structure_relaxed_in_r2scan": {"lattice_angstrom": [[7.841, 0.0, 0.0], [0.0, 7.841, 0.0], [-0.899, 0.881, 38.656]], "species": ["P", "P", "V", "P", "P", "P", "P", "V", "P", "P", "P", "P", "V", "P", "P", "Si", "Si", "Si", "Si", "Ge", "Ge", "Ge", "Ge", "Si", "Si", "Si", "Si", "Ge", "Ge", "Ge", "Ge", "Si", "Si", "Si", "Si", "Ge", "Ge", "Ge", "Ge", "Si", "Si", "Si", "Si", "Ge", "Ge", "Ge", "Ge", "Si", "Si", "Si", "Si", "Ge", "Ge", "Ge", "Ge", "Si", "Si", "Si", "Si", "Ge", "Ge", "Ge", "Ge", "Si", "Si", "Si", "Si", "Ge", "Ge", "Ge", "Ge", "Si", "Si", "Si", "Si", "Ge", "Ge", "Ge", "Ge", "Si", "Si", "Si", "Si", "Ge", "Ge", "Ge", "Ge", "Si", "Si", "Si", "Si", "P", "P", "V", "P", "P", "P", "P", "V", "P", "P", "P", "P", "V", "P", "P", "P", "P", "V", "P", "P", "P", "P", "V", "P", "P", "P", "P", "V", "P", "P"], "cartesian_positions_angstrom": [[0.233, 4.27, -16.364], [2.683, 6.837, -16.273], [2.158, 2.795, -15.977], [6.121, 3.236, -15.738], [3.687, 0.944, -15.666], [7.624, 7.572, -15.293], [5.062, 5.059, -14.938], [1.184, 5.738, -14.801], [0.819, 1.534, -14.457], [3.054, 4.257, -14.194], [4.796, 0.273, -13.855], [6.765, 2.592, -13.717], [6.431, 6.554, -13.697], [7.636, 4.558, -13.295], [1.52, 7.618, -13.08], [3.54, 0.068, -11.995], [3.116, 3.964, -11.86], [7.586, 7.646, -11.69], [0.757, 3.933, -11.408], [3.856, 5.913, -10.584], [3.812, 2.004, -10.569], [7.834, 1.872, -10.411], [0.127, 5.868, -10.16], [5.806, 1.993, -9.136], [5.827, 5.84, -9.093], [1.955, 1.901, -9.008], [2.093, 5.943, -8.887], [5.847, 7.848, -7.724], [5.823, 3.905, -7.664], [1.979, 3.897, -7.633], [2.011, 0.032, -7.529], [3.91, 3.905, -6.227], [3.97, 0.012, -6.213], [-0.018, 3.922, -6.274], [-0.029, 0.002, -6.265], [3.921, 5.881, -4.852], [3.921, 1.96, -4.852], [0.0, 5.881, -4.852], [0.0, 1.96, -4.852], [5.881, 1.96, -3.465], [5.881, 5.881, -3.465], [1.96, 1.96, -3.465], [1.96, 5.881, -3.465], [5.881, 3.921, -2.079], [5.881, 0.0, -2.079], [1.96, 3.921, -2.079], [1.96, 0.0, -2.079], [0.0, 0.0, -0.693], [0.0, 3.921, -0.693], [3.921, 0.0, -0.693], [3.921, 3.921, -0.693], [0.0, 1.96, 0.693], [0.0, 5.881, 0.693], [3.921, 1.96, 0.693], [3.921, 5.881, 0.693], [1.96, 5.881, 2.079], [1.96, 1.96, 2.079], [5.881, 5.881, 2.079], [5.881, 1.96, 2.079], [1.96, 0.0, 3.465], [1.96, 3.921, 3.465], [5.881, 0.0, 3.465], [5.881, 3.921, 3.465], [3.921, 3.921, 4.852], [3.921, 0.0, 4.852], [7.841, 3.921, 4.852], [7.841, 0.0, 4.852], [3.909, 5.888, 6.235], [3.92, 1.947, 6.265], [7.84, 5.896, 6.208], [7.845, 1.947, 6.264], [5.893, 5.933, 7.584], [1.931, 5.872, 7.605], [5.884, 1.925, 7.668], [1.962, 1.937, 7.679], [5.911, 3.977, 8.909], [1.93, 3.944, 9.017], [1.939, 7.774, 9.056], [5.885, 7.796, 9.112], [3.979, 4.058, 10.266], [7.776, 3.917, 10.39], [3.876, 7.78, 10.478], [0.026, 7.761, 10.524], [3.902, 2.087, 11.534], [7.746, 1.952, 11.79], [0.039, 5.769, 11.955], [3.948, 5.814, 11.969], [1.968, 2.714, 12.784], [5.678, 1.703, 13.066], [1.998, 5.072, 13.24], [5.942, 5.495, 13.377], [5.649, 3.475, 14.458], [2.589, 1.749, 14.669], [4.585, 0.544, 15.072], [0.622, 0.878, 15.09], [6.145, 6.751, 15.234], [2.288, 5.008, 15.572], [7.405, 2.772, 15.833], [3.768, 3.137, 16.176], [3.089, 7.016, 16.313], [5.602, 1.737, 16.668], [6.814, 5.641, 17.041], [1.265, 0.234, 17.112], [0.824, 4.111, 17.352], [4.867, 4.637, 17.647], [2.299, 2.186, 17.739], [6.384, 0.985, 18.523], [3.8, 6.433, 18.38], [7.829, 6.918, 18.744], [7.346, 2.984, 18.996], [1.877, 5.43, 19.014], [3.034, 1.455, 19.689], [5.459, 3.983, 19.702], [4.939, 7.792, 20.015], [1.13, 0.471, 20.328], [6.444, 5.887, 20.34], [2.577, 4.729, 21.015], [0.131, 2.358, 21.034], [4.064, 2.84, 21.286], [3.58, 6.652, 21.65], [5.974, 1.396, 21.507]]}}, {"contact_face": "(001)", "contact_strains_percent": [5.7, 1.2], "area_angstrom2": 61.5, "formula": "Ge36P48Si36V12", "electron_barrier_eV": 0.89, "hole_barrier_eV": 0.14, "interface_energy_J_per_m2": 0.94, "k_mesh": [6, 2, 1], "largest_force_eV_per_angstrom": 0.103, "relaxation_settled": true, "thickest_mixed_layer_angstrom": 0.0, "contact_atoms": 60, "contact_atoms_over_3.6_angstrom_from_the_semiconductors": 42, "structure_from_the_learned_potential": {"lattice_angstrom": [[3.921, 3.921, 0.0], [-7.841, 7.841, 0.0], [0.572, -3.806, 41.549]], "species": ["V", "V", "P", "P", "P", "P", "P", "P", "P", "P", "V", "V", "P", "P", "P", "P", "Si", "Si", "Si", "Si", "Ge", "Ge", "Ge", "Ge", "Si", "Si", "Si", "Si", "Ge", "Ge", "Ge", "Ge", "Si", "Si", "Si", "Si", "Ge", "Ge", "Ge", "Ge", "Si", "Si", "Si", "Si", "Ge", "Ge", "Ge", "Ge", "Si", "Si", "Si", "Si", "Ge", "Ge", "Ge", "Ge", "Si", "Si", "Si", "Si", "Ge", "Ge", "Ge", "Ge", "Si", "Si", "Si", "Si", "Ge", "Ge", "Ge", "Ge", "Si", "Si", "Si", "Si", "Ge", "Ge", "Ge", "Ge", "Si", "Si", "Si", "Si", "Ge", "Ge", "Ge", "Ge", "P", "P", "P", "P", "V", "V", "P", "P", "P", "P", "P", "P", "P", "P", "V", "V", "P", "P", "P", "P", "P", "P", "P", "P", "V", "V", "P", "P", "P", "P", "P", "P", "P", "P", "V", "V", "P", "P", "P", "P", "P", "P", "P", "P"], "cartesian_positions_angstrom": [[-0.048, 4.146, -16.626], [-5.937, 6.093, -16.591], [-2.49, 4.245, -16.3], [-4.453, 10.115, -16.279], [-0.037, 1.793, -16.285], [-1.996, 7.643, -16.293], [0.066, 4.801, -14.3], [-5.806, 6.604, -14.211], [-5.291, 10.139, -14.203], [-3.292, 4.253, -14.199], [0.111, 2.396, -14.004], [-1.82, 8.147, -13.967], [-2.226, 2.369, -13.687], [-4.201, 8.153, -13.692], [-7.671, 7.813, -13.566], [-1.762, 5.773, -13.454], [0.814, 3.792, -11.862], [-0.781, 7.902, -11.76], [-3.311, 7.952, -11.615], [3.251, 3.896, -11.483], [-0.016, 5.834, -10.643], [-3.916, 5.888, -10.471], [0.023, 1.996, -10.382], [-3.912, 9.817, -10.254], [-1.928, 5.8, -9.117], [-2.022, 2.066, -9.104], [-5.823, 5.968, -8.98], [-5.9, 9.724, -8.939], [-1.93, 7.813, -7.714], [1.942, 3.965, -7.7], [-1.974, 3.934, -7.617], [-5.878, 7.833, -7.507], [3.869, 3.924, -6.235], [0.009, 3.925, -6.257], [-3.939, 3.919, -6.25], [-3.862, 7.84, -6.24], [0.0, 1.96, -4.852], [0.0, 5.881, -4.852], [-3.921, 5.881, -4.852], [-3.921, 9.802, -4.852], [-1.96, 9.802, -3.465], [1.96, 1.96, -3.465], [-1.96, 1.96, -3.465], [-1.96, 5.881, -3.465], [-5.881, 7.841, -2.079], [1.96, 3.921, -2.079], [-1.96, 3.921, -2.079], [-1.96, 7.841, -2.079], [-3.921, 3.921, -0.693], [-3.921, 7.841, -0.693], [3.921, 3.921, -0.693], [0.0, 3.921, -0.693], [-3.921, 5.881, 0.693], [-3.921, 9.802, 0.693], [0.0, 1.96, 0.693], [0.0, 5.881, 0.693], [-1.96, 1.96, 2.079], [-1.96, 5.881, 2.079], [-5.881, 5.881, 2.079], [1.96, 1.96, 2.079], [-1.96, 3.921, 3.465], [-1.96, 7.841, 3.465], [-5.881, 7.841, 3.465], [1.96, 3.921, 3.465], [3.921, 3.921, 4.852], [0.0, 3.921, 4.852], [0.0, 7.841, 4.852], [-3.921, 7.841, 4.852], [0.049, 1.957, 6.233], [-0.063, 5.883, 6.238], [-3.908, 5.88, 6.25], [-3.917, 9.799, 6.255], [-1.97, 1.972, 7.504], [-5.863, 5.869, 7.635], [-5.853, 9.759, 7.692], [-1.997, 5.909, 7.72], [1.984, 4.002, 8.922], [-2.017, 3.83, 8.978], [-5.805, 7.747, 9.099], [-1.994, 7.918, 9.132], [-0.002, 3.893, 10.26], [-3.933, 11.739, 10.358], [-0.0, 7.808, 10.482], [-3.906, 7.882, 10.668], [0.629, 1.975, 11.492], [-0.548, 5.747, 11.634], [-3.245, 5.79, 11.819], [-4.633, 9.956, 11.869], [-2.193, 7.922, 13.64], [-0.199, 1.92, 13.673], [0.264, 5.52, 13.832], [-5.646, 7.39, 13.863], [-2.132, 5.526, 14.106], [-4.053, 11.259, 14.187], [1.335, 3.521, 14.339], [-2.046, 3.143, 14.341], [-4.596, 5.503, 14.39], [-4.019, 8.873, 14.495], [-1.956, 6.023, 16.436], [0.016, 0.125, 16.448], [0.503, 3.552, 16.417], [-5.384, 5.509, 16.482], [-1.938, 3.649, 16.73], [-3.908, 9.522, 16.809], [2.049, 5.122, 17.089], [-3.836, 7.079, 17.13], [-0.403, 7.559, 17.17], [1.55, 1.68, 17.174], [-1.362, 3.854, 19.089], [-3.324, 9.736, 19.141], [-3.819, 6.285, 19.193], [2.054, 4.335, 19.162], [-5.698, 9.729, 19.505], [-3.738, 3.837, 19.52], [-2.262, 7.854, 19.837], [-0.305, 1.978, 19.811], [0.173, 5.393, 19.861], [-5.702, 7.356, 19.881], [-3.55, 4.466, 21.844], [2.334, 2.51, 21.834], [-1.113, 2.01, 21.872], [-3.069, 7.889, 21.896], [-5.518, 7.977, 22.206], [0.355, 6.016, 22.186], [0.449, 3.572, 22.52], [-5.43, 5.531, 22.545], [-2.019, 6.009, 22.611], [-0.049, 0.134, 22.581], [0.945, 6.223, 24.538], [-4.928, 8.192, 24.544], [-1.506, 8.661, 24.614], [0.463, 2.785, 24.588]]}, "structure_relaxed_in_r2scan": {"lattice_angstrom": [[3.921, 3.921, 0.0], [-7.841, 7.841, 0.0], [0.57, -3.787, 41.503]], "species": ["V", "V", "P", "P", "P", "P", "P", "P", "P", "P", "V", "V", "P", "P", "P", "P", "Si", "Si", "Si", "Si", "Ge", "Ge", "Ge", "Ge", "Si", "Si", "Si", "Si", "Ge", "Ge", "Ge", "Ge", "Si", "Si", "Si", "Si", "Ge", "Ge", "Ge", "Ge", "Si", "Si", "Si", "Si", "Ge", "Ge", "Ge", "Ge", "Si", "Si", "Si", "Si", "Ge", "Ge", "Ge", "Ge", "Si", "Si", "Si", "Si", "Ge", "Ge", "Ge", "Ge", "Si", "Si", "Si", "Si", "Ge", "Ge", "Ge", "Ge", "Si", "Si", "Si", "Si", "Ge", "Ge", "Ge", "Ge", "Si", "Si", "Si", "Si", "Ge", "Ge", "Ge", "Ge", "P", "P", "P", "P", "V", "V", "P", "P", "P", "P", "P", "P", "P", "P", "V", "V", "P", "P", "P", "P", "P", "P", "P", "P", "V", "V", "P", "P", "P", "P", "P", "P", "P", "P", "V", "V", "P", "P", "P", "P", "P", "P", "P", "P"], "cartesian_positions_angstrom": [[-0.017, 4.148, -16.583], [-5.927, 6.097, -16.579], [-2.475, 4.232, -16.288], [-4.453, 10.086, -16.256], [-0.018, 1.803, -16.266], [-1.975, 7.634, -16.26], [0.058, 4.808, -14.269], [-5.798, 6.593, -14.159], [-5.295, 10.105, -14.174], [-3.263, 4.256, -14.205], [0.114, 2.347, -13.937], [-1.823, 8.138, -13.957], [-2.231, 2.346, -13.662], [-4.18, 8.127, -13.692], [-7.696, 7.764, -13.575], [-1.788, 5.736, -13.375], [0.84, 3.827, -11.867], [-0.8, 7.911, -11.723], [-3.328, 7.934, -11.59], [3.258, 3.896, -11.471], [-0.032, 5.833, -10.618], [-3.93, 5.88, -10.449], [0.026, 2.01, -10.417], [-3.907, 9.816, -10.25], [-1.939, 5.791, -9.087], [-2.013, 2.079, -9.102], [-5.834, 5.978, -8.955], [-5.903, 9.73, -8.948], [-1.934, 7.819, -7.712], [1.947, 3.969, -7.711], [-1.977, 3.93, -7.599], [-5.883, 7.848, -7.504], [3.872, 3.926, -6.233], [0.01, 3.925, -6.257], [-3.941, 3.918, -6.244], [-3.87, 7.842, -6.238], [0.0, 1.96, -4.852], [0.0, 5.881, -4.852], [-3.921, 5.881, -4.852], [-3.921, 9.802, -4.852], [-1.96, 9.802, -3.465], [1.96, 1.96, -3.465], [-1.96, 1.96, -3.465], [-1.96, 5.881, -3.465], [-5.881, 7.841, -2.079], [1.96, 3.921, -2.079], [-1.96, 3.921, -2.079], [-1.96, 7.841, -2.079], [-3.921, 3.921, -0.693], [-3.921, 7.841, -0.693], [3.921, 3.921, -0.693], [0.0, 3.921, -0.693], [-3.921, 5.881, 0.693], [-3.921, 9.802, 0.693], [0.0, 1.96, 0.693], [0.0, 5.881, 0.693], [-1.96, 1.96, 2.079], [-1.96, 5.881, 2.079], [-5.881, 5.881, 2.079], [1.96, 1.96, 2.079], [-1.96, 3.921, 3.465], [-1.96, 7.841, 3.465], [-5.881, 7.841, 3.465], [1.96, 3.921, 3.465], [3.921, 3.921, 4.852], [0.0, 3.921, 4.852], [0.0, 7.841, 4.852], [-3.921, 7.841, 4.852], [0.046, 1.955, 6.232], [-0.062, 5.884, 6.237], [-3.907, 5.88, 6.247], [-3.923, 9.8, 6.257], [-1.97, 1.966, 7.5], [-5.863, 5.87, 7.62], [-5.862, 9.761, 7.695], [-1.996, 5.906, 7.715], [1.977, 4.001, 8.925], [-2.016, 3.83, 8.963], [-5.808, 7.743, 9.097], [-2.001, 7.922, 9.116], [-0.013, 3.896, 10.256], [-3.942, 11.726, 10.364], [0.001, 7.824, 10.466], [-3.902, 7.891, 10.664], [0.621, 1.975, 11.476], [-0.542, 5.766, 11.623], [-3.222, 5.787, 11.791], [-4.68, 9.956, 11.865], [-2.158, 7.952, 13.542], [-0.165, 1.953, 13.684], [0.257, 5.532, 13.833], [-5.631, 7.414, 13.873], [-2.123, 5.529, 14.09], [-4.033, 11.283, 14.173], [1.343, 3.531, 14.333], [-2.054, 3.139, 14.312], [-4.609, 5.489, 14.385], [-3.994, 8.862, 14.477], [-1.966, 6.021, 16.408], [0.002, 0.103, 16.453], [0.513, 3.565, 16.413], [-5.378, 5.504, 16.469], [-1.936, 3.639, 16.745], [-3.925, 9.507, 16.789], [2.033, 5.116, 17.091], [-3.862, 7.062, 17.122], [-0.403, 7.546, 17.168], [1.559, 1.666, 17.16], [-1.353, 3.864, 19.068], [-3.315, 9.746, 19.109], [-3.807, 6.293, 19.188], [2.057, 4.337, 19.161], [-5.707, 9.726, 19.49], [-3.733, 3.839, 19.507], [-2.27, 7.849, 19.825], [-0.311, 1.967, 19.798], [0.167, 5.398, 19.857], [-5.711, 7.356, 19.876], [-3.54, 4.468, 21.822], [2.348, 2.51, 21.814], [-1.097, 2.016, 21.86], [-3.061, 7.9, 21.883], [-5.499, 7.986, 22.2], [0.361, 6.026, 22.172], [0.444, 3.571, 22.493], [-5.434, 5.532, 22.521], [-2.019, 6.001, 22.606], [-0.049, 0.125, 22.587], [0.957, 6.242, 24.502], [-4.922, 8.212, 24.538], [-1.485, 8.671, 24.587], [0.498, 2.807, 24.56]]}}], "run_times": ["structure search with the learned potential PET-MAD, 2 runs (121 to 132 atoms): 473 to 757 s each on 16 vCPUs (AMD EPYC).", "r²SCAN relaxation in our DFT code, 2 runs (121 to 132 atoms): 101 to 104 s each on 16 vCPUs (AMD EPYC, Intel Xeon).", "r²SCAN single point in our DFT code (121 atoms): 492 s on 16 vCPUs (AMD EPYC).", "r²SCAN single point in our DFT code (132 atoms): 82 s on 16 vCPUs (AMD EPYC)."]}